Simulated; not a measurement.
{"formula": "NbO2", "space_group": "P2_1/c", "property": "dielectric response", "method": {"name": "r²SCAN perturbation theory, at 0 K", "program": "dft"}, "notes": ["In our tests on crystals that have gaps under 1.5 eV and no Pb or Bi, the electronic permittivity was up to 40% off.", "The indices and the reflectance, at normal incidence, hold well below the gap and above the vibrations, and the polarisability is by Clausius and Mossotti's relation. A single permittivity is a mean over directions, and the single index and the reflectance follow from the mean electronic permittivity. The principal indices are listed lowest first, and the birefringence is their spread.", "Tensors have x along a and y in the plane of a and b, and a Born tensor is that of the atom at its site's listed position, with a row for each direction of the field. An element's sites are numbered in the structure's order.", "The listed frequencies are harmonic, at Γ and transverse, with each degenerate set given once. Stability away from Γ wasn't calculated."], "caution": "Some of these results are doubtful; see the notes after them.", "values": {"static_permittivity": 35.9, "electronic_permittivity": 13.7, "ionic_permittivity": 22.2, "refractive_index": 3.7, "principal_refractive_indices": [3.22, 3.239, 4.496], "birefringence": 1.276, "reflectance_below_the_gap": 0.33, "electronic_polarisability_Å3_per_formula_unit": 7.0, "static_permittivity_tensor": [[48.3, 0, 15.6], [0, 19.9, 0], [15.6, 0, 39.4]], "electronic_permittivity_tensor": [[18.2, 0, -3.9], [0, 10.4, 0], [-3.9, 0, 12.5]], "born_charges_e": [{"site": "Nb1", "mean": 4.99, "tensor": [[6.13, 0.71, 0.2], [1.35, 2.83, -0.06], [1.17, 0.93, 6.02]]}, {"site": "Nb2", "mean": 5.37, "tensor": [[5.69, 0.9, 1.47], [-0.35, 5.16, -0.33], [0.48, 0.67, 5.27]]}, {"site": "O1", "mean": -3.13, "tensor": [[-3.31, 0.16, -2.34], [0.74, -2.91, -0.15], [-2.27, -0.18, -3.17]]}, {"site": "O2", "mean": -2.19, "tensor": [[-3.06, -0.03, 1.84], [-0.24, -1.01, -0.18], [1.0, 0.08, -2.5]]}, {"site": "O3", "mean": -2.84, "tensor": [[-2.9, 0.87, -2.06], [0.38, -2.52, -0.84], [-2.01, 0.37, -3.11]]}, {"site": "O4", "mean": -2.2, "tensor": [[-2.54, 0.3, 0.89], [1.06, -1.55, -0.77], [1.63, -0.7, -2.51]]}], "infrared_active_frequencies_cm-1": [134, 140, 144, 175, 190, 202, 221, 234, 239, 258, 274, 277, 290, 294, 324, 325, 361, 367, 388, 400, 426, 443, 450, 456, 541, 543, 549, 600, 622, 630, 669, 719, 742], "permittivity_that_each_adds": [0.05, 0.19, 6.5, 3.51, 0.44, 0.09, 0.0, 1.83, 0.03, 0.11, 0.88, 0.04, 0.03, 0.4, 1.27, 0.9, 0.43, 0.08, 0.17, 0.14, 0.5, 0.3, 1.04, 1.76, 0.03, 0.4, 0.0, 0.39, 0.0, 0.45, 0.15, 0.03, 0.0], "other_optical_frequencies_cm-1": [106, 127, 127, 151, 164, 178, 186, 192, 222, 227, 244, 248, 261, 270, 288, 307, 311, 327, 342, 370, 373, 411, 419, 431, 457, 470, 522, 534, 556, 564, 609, 613, 652, 686, 708, 715], "highest_polar_longitudinal_frequency_cm-1": 743}, "measured": ["Measured on NbO2 (low-temperature tetragonal, I41/a): electronic permittivity 7.4 (along c, 298 K, IR reflectance oscillator fit).", "Measured on NbO2 (low-temperature phase (distorted rutile), I41/a): electronic permittivity 7.2 (in the basal plane, 298 K, IR reflectance oscillator fit).", "Measured on NbO2 (low-temperature tetragonal, I41/a): static permittivity 17.5 (along c, 298 K, IR reflectance oscillator fit)."], "structure": {"cell": {"a": 5.663, "b": 5.284, "c": 9.724, "beta": 93.97}, "sites": [["Nb", "4e", 0.1252, 0.0908, 0.3745], ["Nb", "4e", 0.3751, 0.6614, 0.3697], ["O", "4e", 0.1078, 0.0347, 0.7721], ["O", "4e", 0.1537, 0.694, 0.0101], ["O", "4e", 0.3604, 0.1974, 0.9884], ["O", "4e", 0.4168, 0.5184, 0.7669]], "relaxed_in": "r²SCAN", "starting_structure": "a guess, made by putting other elements into another crystal's structure, and relaxing or resizing it with learned potentials"}, "ground_state": {"method": "r²SCAN", "program": "dft", "energy_above_hull_meV_per_atom": 38, "magnetic_order": "none"}, "notes_on_the_results": {"notes": ["The k-mesh may be coarse for the vibrations. It wasn't refined further, since a small error in their forces would change the static permittivity by under 4%.", "The least direct gap is only 0.49 eV in r²SCAN, whose gaps are usually too narrow, so the electronic permittivity and the figures that grow with it may be too large. In our tests r²SCAN's ε∞ was 7% above measurement in GaAs, but 29% in Cu₂O, whose band edge has d states.", "Of the 22.2 that the ions add to the mean permittivity, 6.50 comes from the vibration at 144 cm⁻¹ (kinetic energy 50% O and 50% Nb), 3.51 from that at 175 cm⁻¹ (86% O and 14% Nb) and 1.83 from that at 234 cm⁻¹ (63% Nb and 37% O). The lowest vibration that adds 0.1 or more is at 140 cm⁻¹ (68% Nb and 32% O), and adds 0.19. The polar vibrations' mean frequency, weighted by what each adds and taken over inverse squares, is 200 cm⁻¹.", "The lowest optical vibration's kinetic energy is 75% Nb and 25% O, and the highest one's 99% O.", "The structure's symmetry forbids piezoelectricity.", "The remaining notes are on the crystal's structure and ground state.", "The crystal lies 38 meV per atom above another structure of this formula, one from the Materials Project in space group I4_1/a.", "In r²SCAN, a gap as narrow as this crystal's is often half the real one, or less."], "on_the_method": {"known_error": "In our tests against measurements, in r²SCAN, electronic permittivities over 5, in transition metals' compounds, were typically 16% too high (12 crystals), and static ones from 20 to 40 were 16% off (20, mostly measured at room temperature)."}}, "run_times": {"this_property": ["r²SCAN DFPT Γ-point phonons, permittivity and Born charges with their ground state (24 atoms, 144 k-points, further k-points of its own for the field's response): 8.4 min on 16 vCPUs (Intel Xeon)."]}}